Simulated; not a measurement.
{"formula": "Y2S3", "space_group": "P2_1/m", "property": "electric field gradients and quadrupole couplings", "method": {"name": "r²SCAN", "program": "dft", "known_error": "In our tests on 74 crystals, 83 quadrupole couplings of various elements lay typically 10% from the measured ones, and within 25% four times in five, though small ones can be far off."}, "notes": ["The gradients are for atoms at rest. Vzz is the tensor's principal value of largest size. A coupling is the size of eQVzz/h, for the isotope's tabulated quadrupole moment Q (Stone, IAEA, INDC(NDS)-0833, 2021). A site's number counts its element's sites in the structure's order.", "The remaining notes are on the crystal's structure and ground state.", "A real form can lie above another if it is made at high pressure or temperature. DFT can also misrank two forms, as r²SCAN puts rutile above anatase, and hcp Co above bcc.", "The gap in r²SCAN is typically 20 to 30% too narrow, by our tests."], "caution": "Some of these results are doubtful; see the notes after them.", "structure": {"cell": {"a": 10.201, "b": 4.033, "c": 17.646, "beta": 98.63}, "sites": [["Y", "2e", 0.013, 0.25, 0.101], ["Y", "2e", 0.3112, 0.25, 0.4798], ["Y", "2e", 0.3126, 0.25, 0.7796], ["Y", "2e", 0.3757, 0.25, 0.0699], ["Y", "2e", 0.6702, 0.25, 0.7185], ["Y", "2e", 0.9513, 0.25, 0.3852], ["S", "2e", 0.1323, 0.25, 0.9687], ["S", "2e", 0.1816, 0.25, 0.3184], ["S", "2e", 0.2306, 0.25, 0.6273], ["S", "2e", 0.4484, 0.25, 0.9248], ["S", "2e", 0.4928, 0.25, 0.2319], ["S", "2e", 0.5491, 0.25, 0.5757], ["S", "2e", 0.7897, 0.25, 0.8687], ["S", "2e", 0.8619, 0.25, 0.2177], ["S", "2e", 0.8844, 0.25, 0.5327]], "relaxed_in": "r²SCAN", "starting_structure": "a measured one from the Crystallography Open Database"}, "values": {"sites": {"Y1": {"Vzz_1e21_V_per_m2": 4.01, "asymmetry": 0.57}, "Y2": {"Vzz_1e21_V_per_m2": -2.94, "asymmetry": 0.43}, "Y3": {"Vzz_1e21_V_per_m2": 4.32, "asymmetry": 0.96}, "Y4": {"Vzz_1e21_V_per_m2": -2.18, "asymmetry": 0.19}, "Y5": {"Vzz_1e21_V_per_m2": 3.22, "asymmetry": 0.96}, "Y6": {"Vzz_1e21_V_per_m2": -3.26, "asymmetry": 0.13}, "S1": {"Vzz_1e21_V_per_m2": 1.72, "asymmetry": 0.36, "Vzz_axis": "towards a neighbouring Y", "isotope": "33S", "quadrupole_coupling_size_MHz": 2.89, "highest_NQR_line_MHz": 1.47}, "S2": {"Vzz_1e21_V_per_m2": -2.19, "asymmetry": 0.74, "Vzz_axis": "along b", "isotope": "33S", "quadrupole_coupling_size_MHz": 3.67, "highest_NQR_line_MHz": 1.99}, "S3": {"Vzz_1e21_V_per_m2": 0.87, "asymmetry": 0.12, "Vzz_axis": "at 64° to its shortest bond (to Y)", "isotope": "33S", "quadrupole_coupling_size_MHz": 1.45, "highest_NQR_line_MHz": 0.729}, "S4": {"Vzz_1e21_V_per_m2": 0.8, "asymmetry": 0.46, "Vzz_axis": "at 50° to its shortest bond (to Y)", "isotope": "33S", "quadrupole_coupling_size_MHz": 1.34, "highest_NQR_line_MHz": 0.694}, "S5": {"Vzz_1e21_V_per_m2": 1.99, "asymmetry": 0.84, "Vzz_axis": "along b", "isotope": "33S", "quadrupole_coupling_size_MHz": 3.34, "highest_NQR_line_MHz": 1.86}, "S6": {"Vzz_1e21_V_per_m2": -1.0, "asymmetry": 0.11, "Vzz_axis": "towards a neighbouring Y", "isotope": "33S", "quadrupole_coupling_size_MHz": 1.68, "highest_NQR_line_MHz": 0.842}, "S7": {"Vzz_1e21_V_per_m2": -3.97, "asymmetry": 0.3, "Vzz_axis": "towards a neighbouring Y", "isotope": "33S", "quadrupole_coupling_size_MHz": 6.67, "highest_NQR_line_MHz": 3.38}, "S8": {"Vzz_1e21_V_per_m2": 1.15, "asymmetry": 0.06, "Vzz_axis": "at 80° to its shortest bond (to Y)", "isotope": "33S", "quadrupole_coupling_size_MHz": 1.93, "highest_NQR_line_MHz": 0.965}, "S9": {"Vzz_1e21_V_per_m2": -3.26, "asymmetry": 0.43, "Vzz_axis": "at 15° to its shortest bond (to Y)", "isotope": "33S", "quadrupole_coupling_size_MHz": 5.46, "highest_NQR_line_MHz": 2.82}}}, "ground_state": {"method": "r²SCAN", "program": "dft", "energy_above_hull_meV_per_atom": 9, "magnetic_order": "none"}, "notes_on_the_results": {"notes": ["By Löwdin's projections, S2's p orbital along the axis of Vzz holds 1.64 electrons, and the two across it 1.60 each on average; S7's p orbital along the axis of Vzz holds 1.67 electrons, and the two across it 1.61 each on average; S9's p orbital along the axis of Vzz holds 1.64 electrons, and the two across it 1.60 each on average. These counts move charge from anions to cations, so they compare only between sites with like neighbours, and to about 0.03 electron. In our tests an imbalance of under 0.2 electron followed the gradient poorly.", "Where the asymmetry is near 1, Vzz's sign and axis say little.", "The remaining notes are on the crystal's structure and ground state.", "The crystal lies 9 meV per atom above another structure of this formula, one built by analogy with a form of Tm₂S₃, in space group Ia-3."]}, "run_times": {"this_property": ["r²SCAN single point with electric field gradients (30 atoms, 60 k-points): 11 s on 16 vCPUs (AMD EPYC).", "r²SCAN single point (30 atoms, 60 k-points): 19 s on 16 vCPUs (AMD EPYC).", "Together these used 8.0 vCPU-minutes."]}}